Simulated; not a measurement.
{"material": "amorphous SiO₂/largely crystalline HfO₂ with an oxide layer of 75% Mo and 25% Ge", "family": "dipole layers between amorphous silica and largely crystalline hafnia", "design": {"dopant": "Ge", "codopant": "Mo", "share": 75}, "added_cations_1e14_per_cm2": {"Ge": 1.81, "Mo": 5.44}, "method": "Learned potentials made this structure. NEP89 quenched the two films, and PET-MAD relaxed them, and then, with every mass set to 25 u, melted the middle of the stack at 5000 K, held it at 3200 K for 4.5 ps, cooled it to 1400 K in 9 ps and then to 100 K, and relaxed it. r²SCAN at 500 eV (PAW, Γ point, dipole correction) then relaxed it for up to 12 steps, towards 0.12 eV/Å. Atoms tagged 0 stayed where the potentials put them, and those tagged 2 moved as one body. The undoped stacks' and crystalline oxides' values were calculated beforehand in the DFT code, with the same PAW files. A threshold shift is the vacuum step of a blank, which is the same stack with a layer of HfO₂, less this stack's.", "check_against_measurements": "This method missed its check: for six elements, differences between mean shifts were 0.32 V off, where 0.25 was allowed and predicting no change gives 0.44. That supports a large change's direction, and not its size. The other quantities are unchecked. No measured shift was compared for Ge. No measured shift was compared for Mo.", "limits": "There is no silicon channel, gate metal or fixed charge, and the layer was put at the interface by hand. The potentials have no explicit long-range electrostatics. PET-MAD's energies favour large dipoles more than r²SCAN's do, so it probably exaggerates differences between layers. The slab's free faces can set its gap. The melt's height is fixed by an assumed volume for each oxide, which the added thickness mostly repeats.", "note": "This is one small glass. Its step scatters from glass to glass by 0.6 to 1.2 V, depending on the layer, so only the mean of many is a prediction. A state's shares are as the DFT code divides it among the atoms, and another division would give other shares.", "zero_of_the_shifts": "The blank only adds HfO₂ to HfO₂, which should shift nothing, yet its vacuum step lies 0.26 ± 0.05 V from that of the stack with no layer, for an unknown cause. So the zero of these shifts is unsure by about that much, and those from the blank were mostly more negative than the measured ones. This layer's mean shift is negative from the blank and positive from the stack with no layer, so the calculation doesn't show which way it moves a threshold.", "threshold_shift_of_all_cells_V": {"mean": -0.179, "standard_error": 0.084, "cells": 123, "mean_from_the_stack_with_no_layer": 0.086}, "r2SCAN": {"vacuum_step_hafnia_less_silica_eV": -1.877, "slab_gap_eV": 2.293, "highest_filled_state_shares": {"O": 0.96, "Si": 0.0, "Hf": 0.03, "Mo": 0.01, "Ge": 0.0}, "lowest_empty_state_shares": {"O": 0.39, "Si": 0.0, "Hf": 0.03, "Mo": 0.57, "Ge": 0.01}, "threshold_shift_V": 0.581, "largest_force_left_eV_per_angstrom": 1.022, "dopants": {"Ge": {"effective_coordination_number": 3.94, "oxygen_bond_angstrom": 1.739, "share_of_its_oxygens_on_Si": 0.29, "share_of_its_oxygens_on_Hf": 0.14}, "Mo": {"effective_coordination_number": 4.16, "oxygen_bond_angstrom": 1.798, "share_of_its_oxygens_on_Si": 0.11, "share_of_its_oxygens_on_Hf": 0.52}}, "Si_O_Si_bridges": 45, "oxygens_on_one_Si": 6, "O_O_bonds": 0}, "structure_from_the_learned_potentials": {"cell_angstrom": [10.5, 10.5, 30.0], "elements": "O O Si O O O O Si O O O Si O O O Si O Si Si O O O O O O O Si O Si Si O O O Si O O Si O Si O Si O O O O Si O O Si O Si O O O O Si O O Si O O Si Si O O Si Si O Si Si O O O O Hf O O O O O O O O O Hf Hf O Hf Hf O O Hf O Hf O O O Hf O Hf Hf O O O O O O Hf Hf O O O Hf Hf O O Hf O Hf O O Hf O O O Hf O O O O Hf Hf O Hf O O O Hf O O O O Hf Hf Mo O O O Mo O O Mo O Mo O O O O O O O Mo O Ge O O O O O O O O Mo Ge", "tags": "100010011000011001001011001001101010111110011001111100111000010011110011221211122212221211122112112121212221221112121211222212211112221121112121111111111111111111111111111111", "positions_angstrom": [[6.38, 9.121, 9.661], [10.329, 9.98, 5.235], [3.38, 1.358, 5.938], [6.757, 5.049, 8.132], [0.572, 9.245, 9.808], [6.169, 8.656, 5.435], [4.841, 9.188, 7.617], [3.576, 9.675, 11.35], [4.113, 5.518, 12.151], [3.032, 5.545, 5.01], [8.821, 7.913, 5.311], [7.364, 7.682, 5.978], [7.902, 3.769, 6.163], [8.24, 7.44, 10.196], [3.578, 2.078, 10.388], [0.332, 0.782, 6.053], [10.494, 8.426, 7.343], [4.3, 2.069, 8.922], [10.331, 9.633, 8.432], [9.469, 2.91, 8.159], [9.07, 4.626, 10.025], [4.723, 3.605, 8.759], [4.865, 6.155, 9.769], [5.566, 1.025, 8.945], [10.488, 4.592, 6.455], [1.016, 7.548, 5.044], [10.181, 3.664, 9.397], [3.54, 8.05, 5.672], [9.413, 3.357, 6.598], [4.707, 6.751, 11.31], [8.297, 2.702, 11.612], [0.295, 0.471, 7.657], [0.168, 2.568, 10.467], [10.304, 8.426, 5.713], [3.807, 8.082, 11.588], [1.853, 0.997, 5.618], [0.542, 9.697, 11.362], [6.165, 7.182, 11.824], [3.876, 1.877, 11.993], [5.618, 5.121, 14.308], [9.766, 1.984, 11.69], [9.912, 2.078, 5.731], [6.963, 6.157, 5.675], [6.477, 4.26, 10.595], [0.914, 4.598, 8.934], [3.625, 4.202, 5.776], [1.872, 6.428, 7.175], [2.068, 10.168, 11.651], [7.727, 8.48, 9.042], [3.797, 9.826, 9.766], [5.663, 4.796, 9.306], [9.91, 0.365, 11.558], [3.558, 1.579, 7.545], [3.666, 2.724, 5.086], [4.836, 3.017, 12.664], [5.183, 9.945, 8.974], [1.271, 0.127, 16.717], [4.324, 0.111, 5.471], [2.386, 6.914, 5.692], [5.187, 4.408, 6.144], [7.48, 7.823, 7.578], [7.753, 7.032, 11.701], [4.714, 9.126, 6.016], [2.556, 3.998, 7.0], [0.441, 8.547, 12.513], [7.985, 4.238, 11.155], [4.517, 4.483, 13.345], [2.496, 2.053, 12.805], [6.7, 4.818, 6.521], [1.29, 4.928, 7.411], [0.699, 0.173, 14.096], [8.758, 9.708, 8.824], [6.353, 5.614, 24.926], [1.103, 8.368, 23.165], [0.8, 0.946, 20.896], [1.095, 5.64, 22.974], [7.03, 0.238, 18.945], [9.723, 4.763, 17.205], [4.678, 9.647, 19.357], [4.607, 8.37, 23.153], [4.606, 0.395, 22.968], [6.354, 0.364, 24.921], [1.901, 4.917, 18.995], [2.851, 5.615, 24.92], [9.856, 9.488, 23.463], [8.102, 1.651, 24.558], [2.926, 4.334, 21.357], [8.102, 6.9, 24.555], [1.383, 8.426, 20.568], [1.636, 7.982, 18.518], [9.349, 1.589, 20.696], [4.603, 1.653, 24.552], [4.602, 3.118, 23.163], [4.92, 0.434, 20.795], [9.604, 4.44, 21.342], [9.853, 8.053, 24.99], [6.619, 1.63, 20.977], [8.134, 10.358, 20.681], [6.351, 8.055, 24.977], [4.657, 5.6, 20.809], [4.603, 6.905, 24.547], [7.406, 1.254, 16.324], [6.351, 2.805, 24.987], [8.17, 5.47, 19.378], [1.099, 3.116, 23.162], [9.85, 5.611, 24.926], [8.109, 8.365, 23.165], [5.852, 6.378, 15.908], [9.848, 4.235, 23.456], [9.85, 2.803, 24.983], [4.504, 6.726, 19.119], [6.23, 6.908, 20.93], [8.303, 6.593, 20.988], [2.85, 4.236, 23.456], [6.234, 8.158, 14.806], [2.856, 8.054, 24.977], [2.801, 6.46, 18.003], [9.856, 0.362, 24.934], [0.213, 9.156, 17.571], [10.372, 6.944, 20.781], [2.851, 2.804, 24.982], [2.856, 9.487, 23.452], [8.109, 0.389, 22.977], [4.604, 5.64, 22.97], [10.064, 9.67, 21.377], [1.101, 1.651, 24.554], [2.858, 0.363, 24.919], [2.52, 6.782, 20.828], [8.752, 9.485, 15.416], [6.337, 9.595, 21.393], [7.897, 3.186, 20.623], [6.353, 4.236, 23.457], [8.1, 3.111, 23.163], [1.1, 6.902, 24.554], [9.899, 2.122, 17.484], [9.242, 10.265, 18.262], [8.1, 5.639, 22.974], [1.033, 5.23, 20.858], [3.119, 4.332, 14.214], [2.702, 9.695, 21.403], [1.099, 0.393, 22.974], [3.047, 9.419, 14.316], [6.36, 9.488, 23.452], [6.056, 8.212, 19.267], [1.435, 8.962, 14.143], [4.457, 0.337, 12.111], [1.092, 2.964, 20.296], [9.483, 7.44, 17.683], [2.804, 3.151, 19.466], [0.292, 5.056, 14.046], [10.289, 2.506, 13.113], [1.771, 5.504, 14.709], [1.354, 2.652, 15.408], [8.535, 5.884, 17.547], [7.023, 5.062, 16.86], [6.362, 4.354, 21.324], [6.622, 7.546, 17.519], [8.383, 6.663, 15.418], [8.358, 8.083, 12.804], [1.033, 10.219, 19.412], [0.702, 8.366, 15.646], [8.167, 1.281, 17.814], [3.244, 1.661, 20.427], [1.183, 1.847, 13.881], [2.157, 7.039, 13.927], [8.076, 8.361, 20.039], [7.677, 2.828, 18.706], [8.137, 5.517, 12.154], [2.373, 2.436, 17.869], [4.369, 4.003, 19.338], [4.012, 6.487, 16.454], [1.556, 5.728, 16.463], [7.998, 8.178, 14.626], [0.984, 1.796, 16.89]]}, "structure_after_r2SCAN": {"cell_angstrom": [10.5, 10.5, 30.0], "elements": "O O Si O O O O Si O O O Si O O O Si O Si Si O O O O O O O Si O Si Si O O O Si O O Si O Si O Si O O O O Si O O Si O Si O O O O Si O O Si O O Si Si O O Si Si O Si Si O O O O Hf O O O O O O O O O Hf Hf O Hf Hf O O Hf O Hf O O O Hf O Hf Hf O O O O O O Hf Hf O O O Hf Hf O O Hf O Hf O O Hf O O O Hf O O O O Hf Hf O Hf O O O Hf O O O O Hf Hf Mo O O O Mo O O Mo O Mo O O O O O O O Mo O Ge O O O O O O O O Mo Ge", "tags": "100010011000011001001011001001101010111110011001111100111000010011110011221211122212221211122112112121212221221112121211222212211112221121112121111111111111111111111111111111", "positions_angstrom": [[6.374, 9.099, 9.674], [10.329, 9.98, 5.235], [3.38, 1.358, 5.938], [6.757, 5.049, 8.132], [0.597, 9.208, 9.79], [6.169, 8.656, 5.435], [4.841, 9.188, 7.617], [3.579, 9.602, 11.349], [4.005, 5.464, 12.224], [3.032, 5.545, 5.01], [8.821, 7.913, 5.311], [7.364, 7.682, 5.978], [7.902, 3.769, 6.163], [8.17, 7.366, 10.217], [3.593, 2.044, 10.41], [0.332, 0.782, 6.053], [10.494, 8.426, 7.343], [4.303, 2.063, 8.928], [10.331, 9.633, 8.432], [9.469, 2.91, 8.159], [9.107, 4.553, 10.089], [4.723, 3.605, 8.759], [4.859, 6.068, 9.827], [5.561, 1.008, 8.956], [10.488, 4.592, 6.455], [1.016, 7.548, 5.044], [10.207, 3.612, 9.415], [3.54, 8.05, 5.672], [9.413, 3.357, 6.598], [4.655, 6.653, 11.356], [8.356, 2.623, 11.681], [0.295, 0.471, 7.657], [0.194, 2.495, 10.479], [10.304, 8.426, 5.713], [3.789, 8.011, 11.574], [1.853, 0.997, 5.618], [0.556, 9.601, 11.364], [6.116, 7.05, 11.883], [3.875, 1.795, 12.015], [5.375, 5.064, 14.462], [9.821, 1.892, 11.724], [9.912, 2.078, 5.731], [6.963, 6.157, 5.675], [6.513, 4.145, 10.577], [0.925, 4.562, 8.933], [3.625, 4.202, 5.776], [1.872, 6.428, 7.175], [2.072, 10.065, 11.662], [7.716, 8.443, 9.062], [3.792, 9.786, 9.768], [5.694, 4.752, 9.324], [9.936, 0.273, 11.57], [3.558, 1.579, 7.545], [3.666, 2.724, 5.086], [4.758, 2.982, 12.71], [5.182, 9.926, 8.985], [1.491, -0.164, 17.068], [4.324, 0.111, 5.471], [2.386, 6.914, 5.692], [5.187, 4.408, 6.144], [7.48, 7.823, 7.578], [7.701, 6.918, 11.721], [4.714, 9.126, 6.016], [2.556, 3.998, 7.0], [0.387, 8.438, 12.502], [8.005, 4.135, 11.185], [4.348, 4.415, 13.422], [2.499, 1.839, 12.855], [6.7, 4.818, 6.521], [1.29, 4.928, 7.411], [0.786, -0.043, 14.251], [8.766, 9.664, 8.867], [6.075, 5.138, 25.307], [0.825, 7.892, 23.546], [0.618, 0.46, 21.25], [0.816, 5.164, 23.355], [7.521, -0.119, 19.25], [9.517, 4.638, 17.371], [4.661, 9.358, 19.624], [4.329, 7.894, 23.534], [4.327, -0.081, 23.349], [6.075, -0.112, 25.302], [1.736, 4.521, 19.359], [2.572, 5.139, 25.3], [9.577, 9.012, 23.844], [7.823, 1.175, 24.939], [2.65, 3.853, 21.746], [7.824, 6.424, 24.936], [1.081, 7.926, 20.851], [1.553, 7.568, 18.834], [9.174, 1.119, 21.257], [4.325, 1.177, 24.933], [4.323, 2.642, 23.544], [4.625, -0.014, 21.192], [9.319, 4.014, 21.685], [9.574, 7.577, 25.371], [6.32, 1.107, 21.22], [7.903, 9.878, 21.125], [6.072, 7.579, 25.358], [4.408, 5.16, 21.193], [4.324, 6.429, 24.928], [7.258, 1.262, 16.688], [6.072, 2.329, 25.368], [7.927, 5.303, 19.541], [0.82, 2.64, 23.543], [9.572, 5.135, 25.307], [7.831, 7.889, 23.546], [5.696, 6.29, 16.069], [9.57, 3.759, 23.836], [9.571, 2.327, 25.364], [4.258, 6.286, 19.495], [5.968, 6.441, 21.331], [8.031, 6.11, 21.312], [2.571, 3.76, 23.836], [5.972, 8.043, 14.911], [2.578, 7.578, 25.357], [2.64, 6.034, 18.239], [9.578, -0.114, 25.315], [0.243, 8.863, 17.729], [10.124, 6.467, 21.112], [2.572, 2.328, 25.363], [2.578, 9.011, 23.832], [7.83, -0.087, 23.358], [4.326, 5.164, 23.351], [9.834, 9.171, 21.764], [0.823, 1.175, 24.935], [2.579, -0.113, 25.3], [2.256, 6.337, 21.272], [8.365, 9.625, 15.092], [6.052, 9.135, 21.776], [7.704, 2.628, 21.049], [6.075, 3.76, 23.838], [7.821, 2.635, 23.544], [0.822, 6.426, 24.935], [10.036, 1.95, 17.718], [9.268, 10.068, 17.536], [7.822, 5.163, 23.354], [0.786, 4.76, 21.206], [2.918, 4.147, 14.222], [2.351, 9.26, 21.725], [0.82, -0.083, 23.354], [2.967, 8.89, 14.276], [6.081, 9.012, 23.833], [5.817, 7.739, 19.621], [1.303, 8.683, 14.207], [4.471, 0.254, 12.113], [0.85, 2.518, 20.603], [9.366, 7.279, 17.977], [2.587, 2.731, 19.831], [0.002, 4.559, 14.458], [10.374, 2.31, 13.171], [1.514, 5.135, 14.916], [1.446, 2.337, 15.561], [8.345, 5.756, 17.754], [6.903, 4.944, 16.927], [6.162, 3.89, 21.697], [6.401, 7.293, 17.838], [8.21, 6.78, 15.658], [8.274, 7.928, 12.858], [0.573, 9.754, 19.686], [0.572, 8.199, 15.769], [8.304, 1.042, 17.981], [2.908, 1.157, 20.762], [1.233, 1.625, 13.975], [1.653, 6.664, 14.04], [7.813, 7.918, 20.434], [7.858, 2.504, 19.136], [8.105, 5.412, 12.187], [2.363, 2.18, 18.145], [4.173, 3.545, 19.802], [3.89, 6.3, 16.749], [1.482, 5.303, 16.697], [7.737, 8.136, 14.628], [1.061, 1.488, 17.064]]}, "run_times": ["melt and quench of 2 cells with the learned potential PET-MAD, 64 runs (174 atoms): 3,781 to 7,024 s each on 4 vCPUs (AMD EPYC, Intel Xeon).", "r²SCAN relaxation, 128 runs (174 atoms): 132 to 1,080 s each on 16 vCPUs (AMD EPYC, Intel Xeon).", "HSE06 single point, 3 runs (174 atoms): 662 to 1,084 s each on 16 vCPUs (AMD EPYC, Intel Xeon)."]}